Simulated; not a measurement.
{"film": "amorphous In–Ga–Zn oxide (In:Ga:Zn = 4:2:3)", "defect": "none", "method": "Plane-wave PAW DFT in VASP 6.6.1, with the potentials In_d, Ga_d_GW, Zn, O and H, at 450 eV, in a periodic amorphous cell of about 72 metal atoms, made self-consistent at the one k-point (¼, ¼, ¼). Each run begins with a rough one in PBEsol, which in a charged cell gives a BRMIX warning, as it starts from neutral atoms. Every run is a single point at a structure that r²SCAN relaxed in our DFT code, in a cell that a learned potential had quenched. r²SCAN and LAK are meta-GGAs, and HSE06 is a screened hybrid. A quadrupole coupling, as NMR sees it, is C_Q = eQV_zz/h, where V_zz is the largest principal value in size of the electric field gradient at the nucleus, with the atoms at rest and no spin. η is that tensor's asymmetry, from 0 to 1, and near 1 the sign of C_Q means little. Q is 2.85783 for ²H, −25.58 for ¹⁷O, 772 for ¹¹⁵In, 107 for ⁷¹Ga and 122 for ⁶⁷Zn, in mb (Pyykkö, Mol. Phys. 116, 1328, 2018), the last good to 8%. The cores are frozen, so their polarisation is left out. Semicore r²SCAN frees the s and p shells under the metals' d shells, with their _sv_GW potentials at 520 eV. In, Ga and Zn count as bonded to O within 2.65, 2.35 and 2.5 Å, and to H within 2.45, 2.2 and 2.25, and H to O within 1.3.", "film's_making": "The film is modelled by 6 cubic, periodic and stoichiometric cells of 168 atoms, with no surface and no hydrogen of their own. A learned potential cooled each from a melt, at 10 K/ps from 1,900 to 700 K, at no pressure. 2 more of this film's cells were dropped for beginning to crystallise. r²SCAN relaxed the cells to zero pressure, though a cube keeps a shear stress of about 1 GPa, and aged them: it put a vacancy (neutral, and +2) or a proton at each O, or a hydride beside each metal atom, relaxed, undid that and relaxed again, and kept any form that was over 0.04 eV lower with no O–O or metal–metal bond. A wider search can still find lower ones. A sputtered or ALD film isn't made so, and its structure may differ.", "known_errors": "Against PySCF's r²SCAN with all electrons in 11 small molecules, the gradients at In, Ga and Zn were on average 10 to 12% too small with the usual potentials, and 2 to 4% with semicore ones, which free the next s and p shells. With either they were about 4% too small at O, and 3% too large at H. In four cells of amorphous InGaZnO₄, semicore potentials raised In's by 10%, Ga's by 9% and Zn's by 4%. No value here is corrected for that. In five defects' cells with the usual potentials, a cutoff of 600 eV or four k-points moved an element's in r²SCAN by under 1% on average. No larger cell was tried, and no second code has repeated a film.", "lab_check": "Against seven measured couplings of Zn, Ga and O in crystalline oxides and hydroxides, r²SCAN's median miss was 20%, which misses our bar of 15%, LAK's 20% and HSE06's 18%. r²SCAN's were 20 to 26% too small at three Ga, 43% at the one Zn, and up to 17% too large at three O. With semicore potentials, which we tried afterwards, its median miss was 18%. We found none at In or H, or in a film.", "series": "Quadrupole couplings: perfect cells of amorphous In–Ga–Zn oxide (In:Ga:Zn = 4:2:3)", "cell": {"name": "cell 6", "atoms": "In32 Ga16 Zn24 O96", "side_Å": 13.03, "film's_density_g/cm³": 6.04}, "¹¹⁵In": {"columns": "the atom (and its neighbours), its shortest and longest bonds in Å, C_Q in MHz in r²SCAN, LAK, HSE06 and semicore r²SCAN, and η in r²SCAN", "rows": ["0 (5 O) 2.04 2.17 -122 -121 -129 -133 0.37", "1 (5 O) 2.06 2.41 157 156 166 166 0.64", "2 (6 O) 2.08 2.42 -138 -136 -144 -160 0.14", "3 (6 O) 2.16 2.25 -141 -140 -150 -165 0.39", "4 (5 O) 2.09 2.25 -170 -167 -175 -179 0.62", "5 (5 O) 2.03 2.22 198 194 208 218 0.51", "6 (5 O) 2.10 2.16 -115 -114 -122 129 0.94", "7 (5 O) 2.05 2.19 231 229 242 261 0.32", "8 (5 O) 2.04 2.24 259 257 274 270 0.90", "9 (6 O) 2.18 2.27 114 114 120 121 0.41", "10 (5 O) 2.06 2.25 145 144 154 164 0.83", "11 (5 O) 2.06 2.30 416 411 437 453 0.28", "12 (5 O) 2.05 2.35 -204 -202 -216 -226 0.67", "13 (6 O) 2.11 2.23 -111 -110 -117 -124 0.14", "14 (6 O) 2.12 2.43 -155 -155 -161 -160 0.95", "15 (5 O) 2.07 2.20 244 240 260 273 0.17", "16 (6 O) 2.13 2.41 160 157 169 183 0.76", "17 (4 O) 2.03 2.07 51 51 55 54 0.34", "18 (6 O) 2.12 2.22 110 109 117 116 0.53", "19 (5 O) 2.06 2.19 168 165 177 191 0.73", "20 (5 O) 2.10 2.30 217 215 226 243 0.62", "21 (6 O) 2.05 2.48 -259 -258 -272 -271 0.33", "22 (6 O) 2.11 2.41 216 215 229 239 0.48", "23 (5 O) 2.12 2.16 252 247 267 287 0.26", "24 (5 O) 2.05 2.25 139 136 147 158 0.40", "25 (5 O) 2.06 2.23 -142 -141 -150 157 0.93", "26 (6 O) 2.04 2.30 238 235 251 258 0.90", "27 (4 O) 2.04 2.10 171 168 182 178 0.40", "28 (5 O) 2.05 2.25 206 204 219 234 0.88", "29 (5 O) 2.03 2.25 -218 -216 -232 -236 0.55", "30 (4 O) 2.03 2.15 -224 -221 -237 -239 0.57", "31 (5 O) 2.12 2.16 -126 -123 -135 -143 0.21"], "mean_size_of_C_Q_MHz": {"all": {"r²SCAN": 182, "LAK": 180, "HSE06": 192, "semicore r²SCAN": 200}, "the 3 with 4 O": {"r²SCAN": 149, "LAK": 147, "HSE06": 158, "semicore r²SCAN": 157}, "the 19 with 5 O": {"r²SCAN": 196, "LAK": 194, "HSE06": 207, "semicore r²SCAN": 217}, "the 10 with 6 O": {"r²SCAN": 164, "LAK": 163, "HSE06": 173, "semicore r²SCAN": 180}}}, "⁷¹Ga": {"columns": "the atom (and its neighbours), its shortest and longest bonds in Å, C_Q in MHz in r²SCAN, LAK, HSE06 and semicore r²SCAN, and η in r²SCAN", "rows": ["32 (4 O) 1.79 1.94 26.2 26.6 -27.2 -28.4 0.99", "33 (4 O) 1.81 1.90 -19.1 -19.1 -20.0 -21.0 0.98", "34 (4 O) 1.84 1.86 16.3 16.2 16.8 17.6 0.77", "35 (4 O) 1.80 1.91 -17.9 -18.0 -18.7 -19.3 0.78", "36 (4 O) 1.82 1.89 18.1 18.2 18.8 19.4 0.76", "37 (5 O) 1.85 2.31 16.9 17.0 17.5 18.5 0.20", "38 (4 O) 1.81 1.87 12.5 12.5 13.1 13.5 0.63", "39 (5 O) 1.83 2.08 -13.4 -13.5 -14.0 -14.7 0.53", "40 (5 O) 1.88 2.06 6.4 6.4 6.8 6.8 0.66", "41 (4 O) 1.82 1.90 -12.5 -12.5 -13.2 -13.8 0.91", "42 (5 O) 1.86 2.13 -18.5 -18.7 -19.4 -20.4 0.33", "43 (5 O) 1.87 1.99 14.3 14.3 14.9 15.8 0.70", "44 (4 O) 1.80 1.86 15.1 15.0 15.8 16.1 0.21", "45 (4 O) 1.79 1.89 16.4 16.4 17.0 17.3 0.52", "46 (5 O) 1.85 2.23 10.2 10.5 10.6 11.5 0.90", "47 (4 O) 1.83 1.92 20.2 20.4 21.3 22.1 0.60"], "mean_size_of_C_Q_MHz": {"all": {"r²SCAN": 15.9, "LAK": 16.0, "HSE06": 16.6, "semicore r²SCAN": 17.3}, "the 10 with 4 O": {"r²SCAN": 17.4, "LAK": 17.5, "HSE06": 18.2, "semicore r²SCAN": 18.8}, "the 6 with 5 O": {"r²SCAN": 13.3, "LAK": 13.4, "HSE06": 13.9, "semicore r²SCAN": 14.6}}}, "⁶⁷Zn": {"columns": "the atom (and its neighbours), its shortest and longest bonds in Å, C_Q in MHz in r²SCAN, LAK, HSE06 and semicore r²SCAN, and η in r²SCAN", "rows": ["48 (4 O) 1.93 2.00 14.0 14.3 14.3 14.2 0.76", "49 (4 O) 1.86 2.13 30.4 30.9 30.9 30.9 0.47", "50 (4 O) 1.90 2.24 30.4 31.0 31.1 31.2 0.91", "51 (4 O) 1.91 2.09 -22.7 -23.1 -23.7 -22.5 0.70", "52 (5 O) 1.97 2.50 31.2 32.0 31.4 32.9 0.44", "53 (5 O) 1.92 2.25 -16.7 -17.0 -17.5 -16.8 0.66", "54 (5 O) 1.96 2.15 25.4 26.0 25.6 26.3 0.44", "55 (4 O) 1.90 2.23 30.8 31.5 31.5 31.8 0.81", "56 (5 O) 1.90 2.37 -25.6 -25.9 -26.6 -26.3 0.31", "57 (4 O) 1.93 2.02 -13.9 -14.1 -14.5 14.2 0.95", "58 (5 O) 1.92 2.38 -13.4 -13.6 -14.0 -14.0 0.61", "59 (4 O) 1.87 2.35 -33.5 -33.7 -35.3 -35.2 0.99", "60 (4 O) 1.94 2.06 -21.0 -21.3 -21.8 -21.3 0.64", "61 (4 O) 1.89 2.03 24.7 25.2 25.2 25.9 0.20", "62 (4 O) 1.92 2.11 51.8 52.8 52.0 53.8 0.28", "63 (4 O) 1.89 2.02 -12.9 -12.9 -13.4 -13.7 0.74", "64 (4 O) 1.89 2.09 19.6 20.1 20.2 19.4 0.54", "65 (5 O) 1.96 2.47 12.6 13.0 13.1 13.0 0.69", "66 (4 O) 1.90 2.04 18.8 19.1 19.3 19.0 0.81", "67 (4 O) 1.94 2.08 -20.8 -21.1 -21.8 -21.7 0.19", "68 (4 O) 1.87 2.13 35.6 36.2 36.0 37.2 0.64", "69 (4 O) 1.93 2.11 24.3 24.7 24.8 25.2 0.87", "70 (4 O) 1.93 1.99 -6.1 -6.3 -6.5 -6.4 0.96", "71 (4 O) 1.95 2.01 10.7 11.0 10.9 11.3 0.81"], "mean_size_of_C_Q_MHz": {"all": {"r²SCAN": 22.8, "LAK": 23.2, "HSE06": 23.4, "semicore r²SCAN": 23.5}, "the 18 with 4 O": {"r²SCAN": 23.4, "LAK": 23.9, "HSE06": 24.1, "semicore r²SCAN": 24.2}, "the 6 with 5 O": {"r²SCAN": 20.8, "LAK": 21.3, "HSE06": 21.4, "semicore r²SCAN": 21.6}}}, "¹⁷O": {"columns": "the atom (and its neighbours), its shortest and longest bonds in Å, C_Q in MHz in r²SCAN, LAK, HSE06 and semicore r²SCAN, and η in r²SCAN", "rows": ["72 (InGa2) 1.84 2.09 5.22 4.87 5.40 5.21 0.35", "73 (In3Zn) 1.96 2.22 2.16 2.03 2.29 2.14 0.27", "74 (In2Zn2) 1.93 2.20 -1.21 -1.17 -1.23 -1.20 0.85", "75 (In2Zn2) 1.97 2.18 2.31 2.13 2.47 2.30 0.71", "76 (In2GaZn) 1.92 2.38 4.30 4.06 4.50 4.28 0.15", "77 (In3Zn) 2.06 2.18 -3.07 -2.83 -3.28 -3.05 0.89", "78 (InGa2) 1.85 2.14 4.84 4.44 5.09 4.84 0.58", "79 (InGaZn) 1.95 2.07 3.45 3.19 3.66 3.44 0.11", "80 (In2Ga) 1.87 2.16 4.57 4.26 4.80 4.58 0.43", "81 (InZn3) 1.92 2.16 -1.84 -1.83 -1.82 -1.83 0.96", "82 (GaZn3) 1.90 2.09 -2.17 -2.10 -2.26 -2.20 0.97", "83 (InZn3) 1.97 2.14 2.53 2.39 2.61 2.52 0.82", "84 (GaZn2) 1.90 1.94 3.42 3.26 3.51 3.41 0.27", "85 (In3Zn) 2.04 2.23 -1.25 -1.15 -1.33 -1.25 0.29", "86 (InGaZn) 1.83 2.18 5.49 5.12 5.67 5.50 0.66", "87 (In2Ga) 1.79 2.19 -4.35 -4.09 -4.51 -4.35 0.75", "88 (InZn3) 1.93 2.25 2.16 2.08 2.21 2.15 0.94", "89 (In2GaZn) 1.88 2.24 2.55 2.44 2.66 2.56 0.79", "90 (In3) 2.12 2.21 4.08 3.74 4.34 4.09 0.14", "91 (InGaZn2) 1.86 2.13 2.51 2.30 -2.65 2.50 0.96", "92 (InGa3) 1.91 2.25 2.50 2.48 2.53 2.51 0.89", "93 (In3Ga) 1.90 2.29 3.74 3.57 3.86 3.73 0.20", "94 (In2Zn2) 1.90 2.48 2.27 2.09 2.39 2.28 0.30", "95 (InGaZn) 1.85 2.15 3.79 3.49 3.99 3.79 0.67", "96 (In2Zn) 1.90 2.08 5.96 5.53 6.21 5.94 0.23", "97 (InGaZn) 1.83 2.10 5.25 4.96 5.39 5.25 0.73", "98 (In3Zn) 2.09 2.35 -2.23 -2.09 -2.39 -2.21 0.84", "99 (In2Zn2) 2.02 2.14 -2.74 -2.59 -2.94 -2.73 0.75", "100 (InGaZn) 1.82 2.15 5.26 4.88 5.46 5.24 0.53", "101 (In2GaZn) 1.93 2.18 3.33 3.06 3.54 3.32 0.86", "102 (In2Zn2) 1.98 2.25 2.47 2.26 2.66 2.48 0.30", "103 (In3) 2.06 2.11 4.56 4.16 4.83 4.54 0.43", "104 (InGaZn) 1.80 2.14 4.00 3.66 4.23 4.01 0.75", "105 (In2GaZn) 1.93 2.17 2.35 2.29 2.44 2.36 0.90", "106 (In3) 2.05 2.12 6.24 5.83 6.50 6.22 0.54", "107 (In3) 2.07 2.16 4.99 4.55 5.30 4.99 0.71", "108 (In2Ga) 1.84 2.19 4.74 4.43 4.94 4.74 0.97", "109 (In3Zn) 1.94 2.35 1.04 0.99 1.07 1.04 0.51", "110 (In2Zn) 1.86 2.05 5.51 5.11 5.73 5.51 0.33", "111 (InZn3) 1.99 2.11 1.65 1.49 1.79 1.65 0.74", "112 (In4) 2.11 2.42 -2.70 -2.54 -2.82 -2.68 0.17", "113 (InZn3) 1.93 2.14 -1.74 -1.72 -1.78 -1.73 0.66", "114 (In2GaZn) 1.95 2.34 2.24 2.04 2.36 2.23 0.87", "115 (In2Ga) 1.82 2.13 4.62 4.32 4.84 4.61 0.17", "116 (In3Zn) 1.91 2.25 1.93 1.86 1.99 1.91 0.78", "117 (InGa2) 1.81 2.10 5.15 4.74 5.40 5.17 0.21", "118 (In2GaZn) 1.97 2.20 -2.33 -2.25 -2.39 -2.33 0.41", "119 (InZn3) 1.96 2.18 1.34 1.31 1.40 1.33 0.73", "120 (In2Zn2) 1.97 2.15 1.70 1.55 1.83 1.70 0.28", "121 (Ga2Zn) 1.85 1.89 4.81 4.43 5.01 4.82 0.27", "122 (In2GaZn) 1.84 2.23 -3.31 -3.15 -3.44 -3.31 0.69", "123 (In2Zn2) 2.03 2.15 2.97 2.78 3.09 2.96 0.19", "124 (In2Zn2) 1.98 2.27 -2.49 -2.31 -2.72 -2.50 0.18", "125 (InGa2Zn) 1.86 2.25 -2.36 -2.29 -2.40 -2.37 0.86", "126 (In2Zn) 1.90 2.10 6.05 5.62 6.30 6.04 0.37", "127 (In2GaZn) 1.87 2.30 -2.00 -1.96 -2.04 -2.02 0.62", "128 (In2GaZn) 1.96 2.14 1.82 1.70 1.94 1.83 0.47", "129 (In2Ga) 1.87 2.07 5.93 5.51 6.17 5.93 0.29", "130 (In2Zn) 1.92 2.12 5.37 5.08 5.59 5.37 0.60", "131 (InGaZn) 1.87 2.04 5.03 4.71 5.24 5.03 0.34", "132 (In2GaZn2) 1.96 2.50 -2.37 -2.40 -2.36 -2.36 0.65", "133 (InGaZn2) 1.91 2.25 -2.63 -2.58 -2.67 -2.62 0.15", "134 (Ga2Zn) 1.88 2.06 3.34 3.15 3.47 3.34 0.07", "135 (In3) 2.06 2.25 -4.41 -4.11 -4.69 -4.38 0.74", "136 (InGaZn) 1.80 2.06 4.69 4.36 4.91 4.69 0.39", "137 (In3) 2.03 2.18 5.12 4.67 5.45 5.12 0.38", "138 (InZn3) 1.95 2.19 -1.16 -1.05 -1.18 -1.14 0.77", "139 (In2Ga) 1.84 2.17 -3.62 -3.36 -3.80 -3.63 0.61", "140 (In3Zn) 1.96 2.41 2.62 2.44 2.74 2.61 0.36", "141 (In2Zn) 1.87 2.12 4.67 4.26 4.93 4.68 0.52", "142 (GaZn2) 1.83 1.92 3.58 3.27 3.75 3.59 0.38", "143 (In2GaZn) 1.86 2.41 1.63 1.54 1.74 1.63 0.39", "144 (InGaZn2) 1.96 2.13 1.89 1.71 2.00 1.88 0.32", "145 (InGaZn) 1.83 2.11 4.55 4.14 4.80 4.55 0.93", "146 (InGaZn) 1.79 2.03 5.86 5.34 6.13 5.85 0.32", "147 (In2Ga) 1.88 2.26 3.40 3.12 3.64 3.41 0.58", "148 (In2GaZn) 1.84 2.43 3.18 2.92 3.31 3.16 0.44", "149 (In4) 2.15 2.30 2.34 2.18 2.48 2.33 0.25", "150 (InGaZn) 1.80 2.12 3.84 3.59 4.01 3.84 0.55", "151 (Ga3Zn) 1.86 2.31 2.73 2.62 2.80 2.73 0.66", "152 (InGaZn2) 1.82 2.26 1.89 1.70 2.01 1.89 0.84", "153 (In2Ga) 1.86 2.10 4.64 4.10 4.99 4.64 0.64", "154 (InGa2Zn) 1.89 2.37 -3.33 -3.16 -3.48 -3.35 0.62", "155 (In2Zn) 2.03 2.21 -3.55 -3.31 -3.79 -3.55 0.44", "156 (InGaZn) 1.81 2.05 4.95 4.58 5.15 4.95 0.60", "157 (In2Zn) 1.92 2.16 5.04 4.66 5.30 5.03 0.17", "158 (InGaZn2) 1.89 2.25 3.83 3.60 3.98 3.83 0.29", "159 (In4) 2.16 2.39 2.19 2.04 2.34 2.18 0.30", "160 (InGaZn) 1.82 2.11 4.42 4.12 4.63 4.43 0.77", "161 (In2Ga) 1.91 2.19 4.80 4.26 5.17 4.81 0.66", "162 (In2Zn2) 1.93 2.47 4.22 4.04 4.37 4.19 0.49", "163 (In2Ga) 1.86 2.19 4.15 3.83 4.37 4.15 0.34", "164 (InGaZn) 1.83 2.10 4.28 3.96 4.50 4.27 0.09", "165 (In2Ga) 1.93 2.16 4.26 3.96 4.51 4.27 0.81", "166 (InGa2) 1.84 2.13 5.88 5.56 6.09 5.89 0.07", "167 (In2Ga2) 1.84 2.41 2.46 2.24 2.57 2.46 0.69"], "mean_size_of_C_Q_MHz": {"all": {"r²SCAN": 3.5, "LAK": 3.26, "HSE06": 3.66, "semicore r²SCAN": 3.49}, "the 46 with 3 metals": {"r²SCAN": 4.69, "LAK": 4.34, "HSE06": 4.92, "semicore r²SCAN": 4.69}, "the 49 with 4 metals": {"r²SCAN": 2.4, "LAK": 2.26, "HSE06": 2.51, "semicore r²SCAN": 2.39}}}, "run_times": ["r²SCAN ground state, with core levels and field gradients, in VASP (168 atoms): 496 s on 16 vCPUs (AMD EPYC).", "LAK ground state, with core levels and field gradients, in VASP (168 atoms): 709 s on 16 vCPUs (Intel Xeon).", "HSE06 ground state, with core levels and field gradients, in VASP (168 atoms): 2,699 s on 16 vCPUs (Intel Xeon).", "semicore r²SCAN ground state, with core levels and field gradients, in VASP (168 atoms): 2,815 s on 16 vCPUs (AMD EPYC)."]}